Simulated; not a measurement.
{"formula": "C8H24O4P2S", "space_group": "P4_2/nmc", "property": "Bader charges", "method": {"name": "r²SCAN+rVV10, with Bader's analysis of the density", "program": "our DFT code", "known_error": "In our tests on over 100 crystals, our DFT code's and VASP's mean charges of an element differed by 0.01 e in the median, and by about 0.3 e at most, in perchlorates, where our DFT code's match a calculation with all the electrons."}, "notes": ["Sites are numbered by element in the order of the structure's list, and are given only where an element's atoms differ by 0.05 e or more.", "A Bader charge is not an oxidation state: in a salt it's usually smaller, and in an alloy it also counts how the atoms share the space.", "Our own script averages the atoms' charges, and gives any maximum of the density on a bond between two like atoms of a non-metal or metalloid to those atoms.", "The remaining notes are on the crystal's structure and ground state.", "In a crystal of molecules, the gap in r²SCAN+rVV10 was typically 35 to 45% narrower than by G₀W₀ in our tests."], "structure": {"origin_choice": 2, "cell": {"a": 7.274, "c": 12.026}, "sites": [["C", "8g", 0.25, 0.0579, 0.501], ["C", "8g", 0.25, 0.0483, 0.8233], ["H", "8g", 0.25, 0.0922, 0.7369], ["H", "8g", 0.25, 0.5718, 0.4553], ["H", "16h", 0.0312, 0.6264, 0.6605], ["H", "16h", 0.0731, 0.1277, 0.0532], ["P", "4d", 0.25, 0.25, 0.409], ["O", "8g", 0.25, 0.5824, 0.1784], ["S", "2a", 0.75, 0.25, 0.75]], "relaxed_in": "r²SCAN+rVV10", "starting_structure": "a measured one from the Crystallography Open Database"}, "values": {"mean_charges_e": {"C": -0.78, "H": 0.09, "P": 2.86, "O": -1.44, "S": 4.0}, "charges_of_unlike_sites_e": {"C1": -0.81, "C2": -0.74, "H1": 0.1, "H2": 0.14, "H3": 0.08, "H4": 0.08}, "mean_basin_volumes_Å3": {"C": 12.7, "H": 5.4, "P": 6.2, "O": 17.4, "S": 3.6}}, "ground_state": {"method": "r²SCAN+rVV10", "program": "our DFT code", "energy_above_hull_meV_per_atom": 119, "magnetic_order": "none"}, "notes_on_the_results": {"notes": ["The remaining notes are on the crystal's structure and ground state.", "Its volume ends 6% smaller than in the measured structure from which it began. The calculation leaves out thermal and zero-point expansion."]}, "run_times": {"this_property": ["Our DFT code, r²SCAN+rVV10 single point with Bader charges (78 atoms, 75 k-points): 35 s on 16 vCPUs (AMD EPYC)."]}}